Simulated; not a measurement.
{"formula": "Na2FeSnO4", "space_group": "P2/m", "property": "relaxed structure and formation energy", "method": {"name": "r²SCAN+U (U = 2.5 eV on Fe)", "program": "dft", "known_error": "On oxides and halides with a U in our tests, it missed measured formation enthalpies by 0.03 eV per atom and volumes by 1% on average. Its competing phases and elements may have used any of our builds. Put on one zero, their energies agreed within 0.13 meV per atom in nine of ten, but about one magnetic run in fifty ended in another state."}, "notes": ["A learned potential took the relaxation's first steps, and DFT finished it. No distortion of lower symmetry was looked for, except any that an order of spins or orbitals brings, so the crystal may be unstable against one.", "The values with spin–orbit coupling rest on a further run, with no atom moved and the spins started along c. All the others leave it out.", "The hull is built from a list of measured and predicted phases of these elements, in the same method. Most of those were relaxed by a learned potential and then loosely by DFT, which in a few left the potential's cell as it was.", "The energies of the metals with a U, and of O₂, F₂ and Cl₂, each have a shift that is fitted to measured formation enthalpies.", "A label such as Na1 counts that element's sites, in the structure's order.", "The formation energy is relative to bcc Na, Fe's fitted energy, grey Sn and O₂'s fitted energy.", "Our list of phases has no other structure of this formula, so none was compared.", "Its gap is called direct or indirect in the zone of the magnetic cell, which is twice as large as the crystal's primitive cell and folds its bands.", "In our tests on oxides, the gap in r²SCAN with a U missed measured ones by 0.5 eV on average, and was about as often too wide as too narrow.", "r²SCAN+U can choose the wrong magnetic order, or give one to a crystal that really has none."], "caution": "Some of these results are doubtful; see the notes after them.", "structure": {"cell": {"a": 5.521, "b": 3.152, "c": 5.683, "beta": 109.61}, "sites": [["Na", "1a", 0, 0, 0], ["Na", "1e", 0.5, 0.5, 0], ["Fe", "1f", 0, 0.5, 0.5], ["Sn", "1g", 0.5, 0, 0.5], ["O", "2m", 0.2479, 0, 0.6967], ["O", "2n", 0.2773, 0.5, 0.2834]], "relaxed_in": "r²SCAN+U (U = 2.5 eV on Fe)", "before_relaxation": {"source": "a calculated one from the Alexandria database", "space_group": "P2/m", "cell": {"a": 5.574, "b": 3.197, "c": 5.779, "beta": 109.34}, "sites": [["Na", "1a", 0, 0, 0], ["Na", "1e", 0.5, 0.5, 0], ["Fe", "1f", 0, 0.5, 0.5], ["Sn", "1g", 0.5, 0, 0.5], ["O", "2m", 0.247, 0, 0.6967], ["O", "2n", 0.2755, 0.5, 0.2838]]}}, "values": {"formation_energy_eV_per_atom": -1.851, "energy_above_hull_meV_per_atom": 9, "band_gap_eV": 1.29, "gap_is_direct": false, "least_direct_gap_eV": 1.37, "density_g_per_cm3": 5.07, "volume_Å3_per_atom": 11.64, "magnetic_order": "antiferromagnetic", "kind_of_order_is_decided_in_this_method": true, "net_moment_μB_per_formula_unit": 0.0, "formation_energy_with_spin_orbit_eV_per_atom": -1.848, "band_gap_with_spin_orbit_eV": 1.3, "dimensions_of_bonding": 3, "is_polar": false, "nearest_neighbours_Å": {"Sn–O": 2.06, "Fe–O": 2.14, "Na–O": 2.33}, "neighbours": {"Na1": "6 O (4 at 2.40 and 2 at 2.54 Å) [NaO₆ octahedron, angles 82 to 98°]", "Na2": "6 O (2 at 2.33 and 4 at 2.40 Å) [NaO₆ octahedron, angles 79 to 101°]", "Fe": "6 O (4 at 2.14 and 2 at 2.26 Å) [FeO₆ octahedron, angles 82 to 98°]", "Sn": "6 O (2 at 2.06 and 4 at 2.12 Å) [SnO₆ octahedron, angles 84 to 96°]", "O1": "1 Sn at 2.06 Å, 2 Fe at 2.14 Å and 3 Na (2 at 2.40 and 1 at 2.54 Å)", "O2": "2 Sn at 2.12 Å, 1 Fe at 2.26 Å and 3 Na (1 at 2.33 and 2 at 2.40 Å)"}, "shortest_distances_of_other_pairs_Å": {"Na–Na": 3.15, "Fe–Fe": 3.15, "Sn–Sn": 3.15, "Fe–Sn": 3.18, "Na–Fe": 3.23, "Na–Sn": 3.23}, "lowest_mixture_of_other_formulas": [{"formula": "Na2SnO3", "space_group": "C2/m", "share_of_atoms": 0.75, "formation_energy_eV_per_atom": -1.999, "structure_is_from": "the Materials Project"}, {"formula": "Fe3O4", "space_group": "Imma", "share_of_atoms": 0.219, "formation_energy_eV_per_atom": -1.65, "structure_is_from": "the Materials Project"}, {"formula": "Fe", "share_of_atoms": 0.031}], "energy_above_that_mixture_meV_per_atom": 9}, "notes_on_the_results": {"notes": ["Through its 6 O, Na1 shares edges with 6 Na, 4 Fe and 2 Sn, and corners with 6 Sn. Through its 6 O, Na2 shares edges with 6 Na, 2 Fe and 4 Sn, and corners with 6 Fe. Through its 6 O, Fe shares edges with 6 Na, 2 Fe and 4 Sn, and corners with 6 Na. Through its 6 O, Sn shares edges with 6 Na, 4 Fe and 2 Sn, and corners with 6 Na.", "The lowest calculated mixture of competing phases rests on the fitted energy of Fe, with which that metal's compounds are usually off by 0.1 eV for each of its atoms, and seldom by over 0.3. Alloys and other metal-rich compounds of Fe are left out in r²SCAN+U, and one of them might lower the mixture.", "Occupations of the d shells' natural orbitals, out of 1 for each spin, with U = 2.5 eV on Fe: Fe, majority 1.00 × 4, 0.99 and minority 0.97, 0.13, 0.09, 0.04, 0.02.", "The electrons with a U may settle in several states, and this is the lowest that a search found in this cell."]}, "run_times": {"relaxation_and_ground_state": ["The learned potential PET-OMat, first guess at the structure, which DFT may not use (8 atoms): 8 s on 4 vCPUs (Intel Xeon).", "r²SCAN+U single point, 15 runs: from 12 s (16 atoms, 30 k-points, spin-polarised, light settings) to 45 s (8 atoms, 384 k-points, spin-polarised) on 4 vCPUs (Intel Xeon), summing to 5.7 min.", "r²SCAN+U single point, 10 runs (spin-polarised): from 5 s (16 atoms, 120 k-points, light settings) to 15 s (8 atoms, 432 k-points) on 16 vCPUs, summing to 1.7 min.", "r²SCAN+U search for the lowest filling of the orbitals, 2 runs (spin-polarised, light settings): 15 s (16 atoms, 18 k-points) and 26 s (8 atoms, 45 k-points) on 4 vCPUs (Intel Xeon).", "r²SCAN+U relaxation (8 atoms, 200 k-points, spin-polarised, 6 steps): 19 s on 16 vCPUs (Intel Xeon).", "r²SCAN+U single point with band energies, 2 runs (16 atoms, 216 k-points, spin-polarised): 18 s (bands at 26 k-points) and 45 s (bands at 111 k-points) on 16 vCPUs (Intel Xeon).", "r²SCAN+U single point with band energies (16 atoms, 40 k-points, bands at 15 k-points, spin-polarised): 23 s on 4 vCPUs (Intel Xeon).", "r²SCAN+U+SOC single point with band energies (16 atoms, 40 k-points, bands at 15 k-points): 11 s on 16 vCPUs (AMD EPYC).", "Together these used 80 vCPU-minutes."]}}